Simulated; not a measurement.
{"formula": "Sc3CoGa2", "space_group": "Pnma", "property": "relaxed structure and formation energy", "method": {"name": "r²SCAN", "program": "dft", "known_error": "On magnetic metals in our tests, it missed measured formation enthalpies by 0.08 eV per atom and volumes by 2% on average. Its competing phases and elements may have used any of our builds. Put on one zero, their energies agreed within 0.13 meV per atom in nine of ten, but about one magnetic run in fifty ended in another state."}, "notes": ["A learned potential took the relaxation's first steps, and DFT finished it. No distortion of lower symmetry was looked for, except any that an order of spins or orbitals brings, so the crystal may be unstable against one.", "The hull is built from a list of measured and predicted phases of these elements, in the same method. Most of those were relaxed by a learned potential and then loosely by DFT, which in a few left the potential's cell as it was.", "In our tests the cohesive energies of 22 transition metals missed by 0.4 eV per atom on average, and a compound carries its elements' errors in proportion.", "The states at the Fermi level are averaged over about 0.1 eV.", "A label such as Sc1 counts that element's sites, in the structure's order.", "The formation energy is relative to hcp Sc (ferromagnetic in r²SCAN, unlike the real metal; the moments lower that metal by about 40 meV per Sc atom), ferromagnetic fcc Co (lower in r²SCAN than its usual form) and α-Ga.", "Our list of phases has no other structure of this formula, so none was compared.", "r²SCAN puts the magnetic metals Cr, Fe and Co too low in energy beside many of their compounds, so one that has been made can seem unstable, most of all where that element is among its competing phases. In our tests, the formation energies of CoSb, Co₂P, Zr₂Co, HfCo₂, FeGe, FeSi and Cr₃Si lay about 0.1 to 0.2 eV per atom above measured ones, but those of Pt's alloys with Cr or Fe (CrPt₃, FePt, FePt₃ and Fe₃Pt) lay about as far below.", "r²SCAN can give a metal moments that are too large, or that the real one lacks, and can choose the wrong order."], "values": {"formation_energy_eV_per_atom": -0.514, "energy_above_hull_meV_per_atom": 68, "cohesive_energy_eV_per_atom": 4.26, "band_gap_eV": 0.0, "states_at_fermi_level_per_eV_per_atom": 0.5, "unenhanced_sommerfeld_coefficient_mJ_per_K2_per_mol_of_atoms": 1.18, "density_g_per_cm3": 4.95, "volume_Å3_per_atom": 18.64, "magnetic_order": "antiferromagnetic", "kind_of_order_is_decided_in_this_method": true, "net_moment_μB_per_formula_unit": 0.0, "dimensions_of_bonding": 3, "is_polar": false, "nearest_neighbours_Å": {"Co–Ga": 2.42, "Sc–Co": 2.63, "Sc–Ga": 2.76}, "neighbours": {"Sc1": "1 Co at 2.63 Å, 5 Ga (2 at 2.84, 2 at 2.86 and 1 at 2.93 Å) and 6 Sc at 3.42 to 3.61 Å", "Sc2": "2 Co at 2.76 Å, 5 Ga at 2.84 to 3.07 Å and 5 Sc (1 at 3.02, 2 at 3.26 and 2 at 3.61 Å)", "Sc3": "5 Ga (2 at 2.76, 1 at 2.80 and 2 at 2.97 Å), 3 Co (2 at 2.77 and 1 at 2.79 Å) and 5 Sc at 3.02 to 3.55 Å", "Co": "4 Ga (1 at 2.42, 2 at 2.49 and 1 at 3.07 Å) and 6 Sc at 2.63 to 2.79 Å", "Ga1": "1 Co at 2.42 Å and 8 Sc at 2.86 to 3.07 Å", "Ga2": "3 Co (2 at 2.49 and 1 at 3.07 Å) and 7 Sc at 2.76 to 2.99 Å"}, "shortest_distances_of_other_pairs_Å": {"Ga–Ga": 3.67, "Co–Co": 3.96}, "lowest_mixture_of_other_formulas": [{"formula": "Sc2CoGa", "space_group": "P4/mmm", "share_of_atoms": 0.667, "formation_energy_eV_per_atom": -0.531, "structure_is_from": "Alexandria"}, {"formula": "ScGa", "space_group": "Cmcm", "share_of_atoms": 0.333, "formation_energy_eV_per_atom": -0.683, "structure_is_from": "the Materials Project"}], "energy_above_that_mixture_meV_per_atom": 68}, "structure": {"cell": {"a": 10.999, "b": 4.172, "c": 9.75}, "sites": [["Sc", "4c", 0.0481, 0.25, 0.1353], ["Sc", "4c", 0.2328, 0.25, 0.8101], ["Sc", "4c", 0.3671, 0.25, 0.0797], ["Co", "4c", 0.1196, 0.25, 0.3927], ["Ga", "4c", 0.314, 0.25, 0.5084], ["Ga", "4c", 0.4904, 0.25, 0.8281]], "relaxed_in": "r²SCAN", "before_relaxation": {"source": "a calculated one from the Alexandria database", "space_group": "Pnma", "cell": {"a": 11.127, "b": 4.236, "c": 9.488}, "sites": [["Sc", "4c", 0.0508, 0.25, 0.129], ["Sc", "4c", 0.2375, 0.25, 0.8044], ["Sc", "4c", 0.369, 0.25, 0.0794], ["Co", "4c", 0.1159, 0.25, 0.3872], ["Ga", "4c", 0.3116, 0.25, 0.5003], ["Ga", "4c", 0.4927, 0.25, 0.8218]]}}, "run_times": {"relaxation_and_ground_state": ["The learned potential PET-OMat, first guess at the structure, which DFT may not use (24 atoms): 11 s on 4 vCPUs (AMD EPYC).", "r²SCAN single point, 2 runs (24 atoms): 41 s (84 k-points, light settings) and 56 s (24 k-points, spin-polarised) on 4 vCPUs (Intel Xeon).", "r²SCAN single point, 15 runs (spin-polarised): from 37 s to 3.8 min (both of those: 24 atoms, 84 k-points, light settings) on 16 vCPUs (Intel Xeon), summing to 24 min.", "r²SCAN relaxation, 2 runs (24 atoms, spin-polarised): 1.8 min (84 k-points, 5 steps) and 2.4 min (80 k-points, 8 steps) on 16 vCPUs (Intel Xeon).", "r²SCAN single point with band energies (24 atoms, 216 k-points, bands at 116 k-points, spin-polarised): 5.0 min on 16 vCPUs (Intel Xeon).", "Together these used 8.9 vCPU-hours."]}}